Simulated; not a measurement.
{"formula": "La4InAl3", "space_group": "R-3m", "property": "electric field gradients and quadrupole couplings", "method": {"name": "r²SCAN", "program": "dft", "known_error": "In our tests on 74 crystals, 83 quadrupole couplings of various elements lay typically 10% from the measured ones, and within 25% four times in five, though small ones can be far off."}, "notes": ["The gradients are for atoms at rest. Vzz is the tensor's principal value of largest size. A coupling is the size of eQVzz/h, for the isotope's tabulated quadrupole moment Q (Stone, IAEA, INDC(NDS)-0833, 2021). A site's number counts its element's sites in the structure's order.", "Spin–orbit coupling is left out, which can move the gradients at and beside In. In our tests it moved some heavy elements' by next to nothing, and Bi's in Bi₂Se₃ by over half."], "caution": "Some of these results are doubtful; see the notes after them.", "structure": {"cell": {"a": 5.447, "c": 26.709}, "sites": [["La", "6c", 0, 0, 0.1276], ["La", "6c", 0, 0, 0.3777], ["In", "3a", 0, 0, 0], ["Al", "3b", 0, 0, 0.5], ["Al", "6c", 0, 0, 0.2514]], "relaxed_in": "r²SCAN", "starting_structure": "a calculated one from the Alexandria database"}, "values": {"sites": {"La1": {"Vzz_1e21_V_per_m2": 0.67, "asymmetry": 0.0, "isotope": "139La", "quadrupole_coupling_size_MHz": 3.32, "highest_NQR_line_MHz": 0.711}, "La2": {"Vzz_1e21_V_per_m2": -0.66, "asymmetry": 0.0, "isotope": "139La", "quadrupole_coupling_size_MHz": 3.3, "highest_NQR_line_MHz": 0.708}, "In": {"Vzz_1e21_V_per_m2": -0.48, "asymmetry": 0.0, "isotope": "115In", "quadrupole_coupling_size_MHz": 9.05, "highest_NQR_line_MHz": 1.51}, "Al1": {"Vzz_1e21_V_per_m2": 0.09, "asymmetry": 0.0, "Vzz_axis": "along c (towards a neighbouring La)", "isotope": "27Al", "quadrupole_coupling_size_MHz": 0.32, "highest_NQR_line_MHz": 0.096}, "Al2": {"Vzz_1e21_V_per_m2": 0.04}}}, "ground_state": {"method": "r²SCAN", "program": "dft", "energy_above_hull_meV_per_atom": 76, "magnetic_order": "none"}, "notes_on_the_results": {"notes": ["By Löwdin's projections, Al1's p orbital along the axis of Vzz holds 0.70 electrons, and the two across it 0.71 each on average; Al2's p orbital along the axis of Vzz holds 0.70 electrons, and the two across it 0.70 each on average. These counts move charge from anions to cations, so they compare only between sites with like neighbours, and to about 0.03 electron. In our tests an imbalance of under 0.2 electron followed the gradient poorly.", "At La1, La2 and In, a coarser mesh of k-points may change the gradient by up to a quarter, or by 0.04 × 10²¹ V/m² where it is small.", "At Al2 the asymmetry comes out as 0.00, with Vzz along c (towards a neighbouring La), and 27Al's coupling and highest NQR line as 0.136 and 0.041 MHz. Only Vzz is given as a value, and it shows only that the gradient is near zero, since in a metal so small a one may be mostly the k-mesh's noise."]}, "run_times": {"this_property": ["r²SCAN single point with electric field gradients, 2 runs (8 atoms): 8 s (864 k-points) and 14 s (1,728 k-points) on 16 vCPUs (AMD EPYC).", "r²SCAN single point (8 atoms, 500 k-points): 18 s on 4 vCPUs (AMD EPYC).", "Together these used 7.1 vCPU-minutes."]}}